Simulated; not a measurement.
{"formula": "Cu2MgSiS4", "space_group": "I-42m", "property": "piezoelectric response", "method": {"name": "r²SCAN, from the Berry phases and stresses of strained cells, the Born charges and the vibrations at Γ, at 0 K", "program": "dft", "known_error": "In our tests of r²SCAN on three crystals like wurtzite, d₃₃ was 2 to 20% from the measured one, and a soft crystal's coefficients, or those whose electrons' and atoms' parts largely cancel, can be much further off."}, "notes": ["The coefficients are the independent ones of one domain, in Voigt's notation, with x along a and y in the plane of a and b. e is for a held strain, and d for a free crystal.", "The remaining notes are on the crystal's structure and ground state.", "r²SCAN puts Cu's and Ag's filled d levels too high, so such a compound's gap is typically 0.6 to 1.1 eV too narrow, and can close."], "values": {"largest_longitudinal_e_C_per_m2": 0.26, "largest_longitudinal_d_pC_per_N": 2.9, "largest_shear_d_pC_per_N": 7.1, "size_of_hydrostatic_d_pC_per_N": 0.0, "largest_longitudinal_g_mV_m_per_N": 39.9, "largest_thickness_coupling_k2_percent": 0.7, "largest_shear_thickness_coupling_k2_percent": 1.8, "largest_clamped_film_e31f_C_per_m2": 0.31, "largest_harvesting_figure_GPa": 1.3, "e_C_per_m2": {"e14": -0.18, "e36": -0.31}, "d_pC_per_N": {"d14": -4.1, "d36": -7.1}, "elastic_constants_GPa": {"C11": 113, "C12": 72.5, "C13": 66.3, "C33": 101, "C44": 44.1, "C66": 43.3}}, "structure": {"cell": {"a": 5.391, "c": 10.228}, "sites": [["Cu", "4d", 0, 0.5, 0.25], ["Mg", "2a", 0, 0, 0], ["Si", "2b", 0, 0, 0.5], ["S", "8i", 0.2249, 0.2249, 0.3742]], "relaxed_in": "r²SCAN", "starting_structure": "a calculated one from the Open Quantum Materials Database"}, "ground_state": {"method": "r²SCAN", "program": "dft", "energy_above_hull_meV_per_atom": 3, "magnetic_order": "none"}, "notes_on_the_results": {"notes": ["The longitudinal e is largest in size along (x, y, z) = (0.58, 0.58, 0.58), at −0.26 C/m². Of that, +0.59 comes from the electrons with the atoms held, and −0.85 from the atoms' shifts.", "A plate's most nearly longitudinal thickness vibration has a coupling k² of up to 0.7%, with the plate's normal along (x, y, z) = (0.57, 0.57, 0.60). Along it, the static permittivity with the cell held is 8.2, and the stiffness against stretching is 140 GPa. A shear thickness vibration's k² is up to 1.8%, with the normal along (x, y, z) = (0.71, 0.00, 0.70). Its motion is along (x, y, z) = (0.00, 1.00, 0.00), with an e of 0.24 C/m² in size and a stiffness at zero field of 43.7 GPa. The static permittivity along that normal is 8.2.", "In a film that its substrate holds in the plane, the transverse coefficient e₃₁,f, which is the charge on its faces for a stretch in the plane, is up to 0.31 C/m² in size, with the film's normal along c. With that normal, e₃₁,f is −0.31 C/m² for a stretch along (x, y, z) = (0.71, 0.71, 0.00), against +0.31 for one across that. Of the −0.31, +0.48 comes from the electrons with the atoms held, and −0.79 from the atoms' shifts, to which the vibration at 503 cm⁻¹ (64% Si and 36% S, by kinetic energy) gives −0.42. The harvesting figure e₃₁,f²/ε is up to 1.3 GPa, with the normal along c, where the film's relative permittivity is 8.2.", "In size, the largest longitudinal d is 2.9 pC/N, along (x, y, z) = (0.58, 0.58, 0.58). The largest voltage coefficient g of a plate with electrodes on its faces, which is d over the free crystal's permittivity, both along its normal, is 39.9 mV m/N, along (x, y, z) = (0.58, 0.58, 0.57). The largest shear coefficient of any cut is 7.1 pC/N in size, with the field along c, and the shear in the plane normal to the field. The crystal isn't polar, so an equal pressure on all sides gives no polarisation."]}, "run_times": {"this_property": ["r²SCAN DFPT Γ-point phonons, permittivity and Born charges with their ground state (8 atoms, 5×5×5 k-mesh, further k-points of its own for the field's response): 21 s on 16 vCPUs (AMD EPYC).", "r²SCAN single point with Berry-phase polarisation, 5 runs (8 atoms, 5×5×5 k-mesh): 17 to 26 s each on 4 vCPUs (AMD EPYC), summing to 1.8 min.", "Together these used 13 vCPU-minutes."]}}